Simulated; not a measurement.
{"reaction": "[Zn(H₂O)₆]²⁺ + C₆H₅O₃⁻ ⇌ [Zn(C₆H₅O₃)(H₂O)₄]⁺ + 2 H₂O", "what": "Binding of C₆H₅O₃⁻, to give Zn(II) with 1 × maltolate, at a net charge of +1", "ligand": {"name": "maltolate", "as_a_neutral_molecule": "C₆H₆O₃", "SMILES_without_its_movable_protons,_and_with_its_donors_numbered": "Cc1occc(=[O:1])c1[O-:2]"}, "about": "An equilibrium in water at 25 °C and infinite dilution, of the sort that decides what wet etches, cleans and polishes dissolve and keep in solution. A complex here has one central atom, and is given in its lowest form found, with whatever number of bound waters that has. Ions and ligands are crossed to fill series, so many of these species would really precipitate, polymerise or react further, or form too slowly to be seen, and none of that is considered.", "series": ["Binding of C₆H₅O₃⁻, to give M(II) with 1 × maltolate, at a net charge of +1", "Binding of L, with a charge of −1, to give Zn(II) with 1 × L, at a net charge of +1", "Binding of C₆H₅O₃⁻, to give Zn(II) with n × maltolate, at a net charge of +2 − n"], "method": {"solvent": "There are two models of the water, both inside a continuum. The fuller one gives each solute 12 explicit outer waters, beyond any that are bound to its centre. The other has no outer waters. The continuum has no hydrogen bonds, and hydrates small or highly charged ions too weakly, so without outer waters a reaction that neutralises charge is often too favourable by many powers of ten.", "structures": "The learned potential OrbMol-v2, with a cheap continuum and corrections from DFT, searched the number of bound waters, the donors, the protons' places, the shape and the conformation. The lowest forms were then relaxed in B3LYP-D4 by PySCF, in C-PCM water with SMD's radii, with def2-SVP on H to F, def2-TZVP on heavier atoms (less the main groups' f functions), and diffuse functions on N, chalcogens and halogens. They were ranked by their free energy in ωB97M-V, the main method, less 8 kJ/mol for each bound water, which is our estimate of its gain from outer waters. The lowest was given outer waters, as were any close second and any likely form with one or two more bound waters, which may last only among outer ones. The lowest of those was then taken, by that method and the potential's vibrations, or by DFT's own where those were in doubt. It's used in every method. The model with no outer waters uses the form from which that cluster was begun, which needn't be its own lowest. Except under its clusters, a species is described below as it is with no outer waters.", "outer_waters": "The learned potential searched about 250 arrangements of the outer waters on that form, and B3LYP-D4 relaxed the whole of the likeliest cluster in which the solute keeps its protons and ligands. Its vibrations are from one-sided differences of DFT's forces, less the potential's estimate of their anharmonic error. A solute X has the chemical potential of X(H₂O)₁₂, less that of (H₂O)₁₂ at a twelfth of the liquid's concentration. One minimum so stands for the liquid's many arrangements. Bound waters may come off as it relaxes, which leaves more than 12 outer ones, and those further ones are subtracted at water's own chemical potential. The solute's conformation isn't searched again among the waters, so it may keep an inner hydrogen bond that they would really open. A free ligand, or an ion with only water's ligands, usually has the mean of two or three independent searches. Any CCSD(T) value with outer waters is ωB97M-V's, plus what CCSD(T) changes in the reaction without them, in which each proton is for this counted as H₃O⁺ less H₂O. There is none if a species has another form among the waters.", "free_energies": "All methods share the terms for nuclear motion: a rigid rotor with B3LYP-D4's unscaled harmonic vibrations, from differences of its forces, with Grimme's free-rotor entropy for modes under about 100 cm⁻¹. Small imaginary wavenumbers, which waters' nearly free turns often give, count as real. The terms include the spin's multiplicity and the symmetry number, which for a complex and its clusters is that of its donors on the nearest ideal polyhedron, halved if it's chiral and its ligand isn't. A linear complex has the whole molecule's, if that is larger. Other forms, conformers and orbital degeneracy aren't counted. Solutes are at 1 mol/L, and water is the pure liquid.", "energies": "Final energies are single points by PySCF, in the def2-TZVPD basis with density fitting, in SMD's continuum of water at 25 °C, with SMD18's radii for Br and I and at least 2 Å for each metal. Elements past Kr have def2's scalar-relativistic core potentials, and there is no other relativity, no spin–orbit coupling and no counterpoise correction. The second continuum is C-PCM, with 1.2 times the van der Waals radii (1.32 Å for H, and at least 2.4 Å for metals) and no surface tensions. The values in a vacuum are on the same structures. There most ions with two or more negative charges don't bind their last electrons, which only the basis holds in.", "water": "With outer waters, a water molecule's chemical potential is the step from (H₂O)₁₂ to (H₂O)₁₃, by the means of about 16 searches of each. Without them, it's that of one molecule in the continuum, at 55.34 mol/L.", "properties": "Charges, spins and Wiberg's bond orders are of ωB97M-V's orbitals in SMD, in intrinsic atomic orbitals that are built on the free atoms' Hartree–Fock orbitals. The frontier levels are that calculation's too, where the lowest empty one is often a diffuse state, and the dipole is about the centre of mass.", "tests": "Of 464 species that were searched again with twice the starts, 13 came out over 14 kJ/mol lower with outer waters, which is 2.5 powers of ten in a constant, and 13 as much higher. The largest fall was 25 kJ/mol. Of 925 searches of outer waters on ions that had several, 1 ended over 25 kJ/mol above their middle one, or the lower of two. Such a stray is left out, but wouldn't be noticed in a complex with a ligand, which nearly always has only one. In 189 reactions with no outer waters, ωB97M-V/def2-QZVPPD was 2.9 kJ/mol from the main method on average (4.2% of their free energies' mean size). In 189 reactions with no outer waters, ωB97M-V by Psi4 was 0.9 kJ/mol from the main method on average (1.3% of their free energies' mean size).", "runs": "The runs below include those on rival forms, whose warnings needn't apply to the forms that are used."}, "doubts": ["Some of these results are doubtful; see the notes after them."], "results": [{"model": "with 12 outer waters", "equation": "[Zn(H₂O)₆]²⁺ + C₆H₅O₃⁻ ⇌ [Zn(C₆H₅O₃)(H₂O)₄]⁺ + 2 H₂O", "known_error": "Against 553 binding constants that were measured, or follow from measured constants, ωB97M-V's values with 12 outer waters were 2.5 powers of ten off on average (50% of their mean size), with a mean error of +1.8. The other methods' average misses were: PBE0-D3(BJ) 3.3, r²SCAN-D4 2.9, CCSD(T) 2.5 (on 131). Between like-charged cases that differ only in the ion or the ligand, the 2741 changes were off by 67% of their measured mean size, and 92% of the 1754 of a power of ten or more had the right sign. Within one oxidation state, the 2708 changes were off by 67% of their measured mean size, and 92% of the 1736 of a power of ten or more had the right sign. The check of ωB97M-V, whose marks were 2 powers of ten, 50% and 85%, was missed. For the 172 with a ligand that we class, like this one, as binding by two donors, the mean error was +2.3, with a standard deviation of 1.8. For the 137 with this case's charges, the mean error was +1.3, with a standard deviation of 2.0. For the 45 with this ion, the mean error was +2.7, with a standard deviation of 2.1. Too few have this ligand to give an error for those.", "scatter": "Independent searches of one solute's outer waters scatter by about 6 kJ/mol, which here is a standard deviation of about 1.3 in the value.", "log₁₀ K of binding": {"ωB97M-V": 8.5, "PBE0-D3(BJ)": 9.4, "r²SCAN-D4": 8.5}, "agreement": "The 3 methods agree in sign, and span 0.9, or 11% of ωB97M-V's value. They share the structures and the model of the water, whose errors aren't in that spread."}, {"model": "with no outer waters", "equation": "[Zn(H₂O)₆]²⁺ + C₆H₅O₃⁻ ⇌ [Zn(C₆H₅O₃)(H₂O)₄]⁺ + 2 H₂O", "known_error": "Against 553 binding constants that were measured, or follow from measured constants, ωB97M-V's values with no outer waters were 9.3 powers of ten off on average (185% of their mean size), with a mean error of +9.3. The other methods' average misses were: PBE0-D3(BJ) 10.0, r²SCAN-D4 10.1, LC-ωPBE-D3(BJ) 10.4, CCSD(T) 9.1 (on 188). Between like-charged cases that differ only in the ion or the ligand, the 2741 changes were off by 121% of their measured mean size, and 93% of the 1754 of a power of ten or more had the right sign. Within one oxidation state, the 2708 changes were off by 120% of their measured mean size, and 93% of the 1736 of a power of ten or more had the right sign. The check of ωB97M-V, whose marks were 2 powers of ten, 50% and 85%, was missed. For the 172 with a ligand that we class, like this one, as binding by two donors, the mean error was +9.8, with a standard deviation of 4.6. For the 137 with this case's charges, the mean error was +7.7, with a standard deviation of 4.2. For the 45 with this ion, the mean error was +8.0, with a standard deviation of 5.3. Too few have this ligand to give an error for those.", "log₁₀ K of binding": {"ωB97M-V": 14.9, "PBE0-D3(BJ)": 14.7, "r²SCAN-D4": 14.5, "LC-ωPBE-D3(BJ)": 15.5}, "agreement": "The 4 methods agree in sign, and span 1.0, or 7% of ωB97M-V's value. They share the structures and the model of the water, whose errors aren't in that spread.", "in_another_continuum": {"ωB97M-V in C-PCM": 19.8}}], "free_energy's_parts_kJ_per_mol": {"ωB97M-V energy in a vacuum": -910.5, "ωB97M-V SMD solvation": 833.2, "B3LYP-D4 nuclear motion, with spin and symmetry": -7.5, "total with no outer waters": -84.8, "ωB97M-V change to the model with outer waters": 36.4, "total with 12 outer waters": -48.5}, "species": [{"species": "[Zn(H₂O)₆]²⁺", "spin": "singlet", "coordination_number": 6, "shape": "octahedral", "bonds_to_the_centre": [{"donor": "H₂O", "B3LYP-D4_lengths_Å": [2.12, 2.12, 2.121, 2.125, 2.128, 2.128], "ωB97M-V_bond_orders": [0.11, 0.11, 0.11, 0.11, 0.11, 0.11]}], "ωB97M-V_charges_e": {"Zn": 1.58, "H₂O, on average": 0.07}, "most_positive_proton": {"on": "O", "ωB97M-V_charge_e": 0.436, "B3LYP-D4_bond_length_Å": 0.971}, "ωB97M-V_levels_eV": {"highest filled": -12.048, "lowest empty": 0.319}, "ωB97M-V_dipole_D": 6.14, "ωB97M-V_SMD_solvation_energy_kJ_per_mol": -912.2, "B3LYP-D4_zero_point_energy_kJ_per_mol": 382.4, "B3LYP-D4_symmetric_stretch_of_the_bonds_to_the_centre_cm⁻¹": 347, "symmetry_number": 24, "searched": {"relaxations by the learned potential": 264, "constitutions ranked by DFT": 9, "forms that DFT began to relax": 6}, "other_forms": [{"form": "[Zn(H₂O)₅]²⁺", "spin": "singlet", "shape": "trigonal bipyramidal", "donors": {"H₂O": 5}, "free_energy_above_it_with_no_outer_waters_kJ_per_mol": {"ωB97M-V": 15.4, "PBE0-D3(BJ)": 12.4, "r²SCAN-D4": 18.5, "LC-ωPBE-D3(BJ)": 10.0}}], "its_clusters_with_outer_waters": [{"hydrogen_bonds_given_to_the_outer_waters": 12, "hydrogen_bonds_taken_from_them": 5, "ωB97M-V_charge_on_them_e": 0.56, "B3LYP-D4_bonds_to_the_centre_Å": {"H₂O": [2.102, 2.126, 2.15, 2.161, 2.169, 2.171]}, "ωB97M-V_chemical_potential_less_that_with_no_outer_waters_kJ_per_mol": -14.2}, {"hydrogen_bonds_given_to_the_outer_waters": 12, "hydrogen_bonds_taken_from_them": 5, "ωB97M-V_charge_on_them_e": 0.54, "B3LYP-D4_bonds_to_the_centre_Å": {"H₂O": [2.125, 2.137, 2.139, 2.141, 2.162, 2.184]}, "ωB97M-V_chemical_potential_less_that_with_no_outer_waters_kJ_per_mol": -15.3}, {"hydrogen_bonds_given_to_the_outer_waters": 11, "hydrogen_bonds_taken_from_them": 4, "ωB97M-V_charge_on_them_e": 0.56, "B3LYP-D4_bonds_to_the_centre_Å": {"H₂O": [2.119, 2.123, 2.126, 2.138, 2.162, 2.198]}, "ωB97M-V_chemical_potential_less_that_with_no_outer_waters_kJ_per_mol": -17.9}]}, {"species": "C₆H₅O₃⁻", "spin": "singlet", "ωB97M-V_most_negative_donor's_charge_e": -0.86, "ωB97M-V_levels_eV": {"highest filled": -7.377, "lowest empty": 1.09}, "ωB97M-V_dipole_D": 13.27, "ωB97M-V_SMD_solvation_energy_kJ_per_mol": -294.1, "B3LYP-D4_zero_point_energy_kJ_per_mol": 259.9, "symmetry_number": 1, "searched": {"relaxations by the learned potential": 132, "constitutions ranked by DFT": 1, "forms that DFT began to relax": 4}, "its_clusters_with_outer_waters": [{"hydrogen_bonds_given_to_the_outer_waters": 0, "hydrogen_bonds_taken_from_them": 5, "ωB97M-V_charge_on_them_e": -0.43, "ωB97M-V_chemical_potential_less_that_with_no_outer_waters_kJ_per_mol": -22.9}, {"hydrogen_bonds_given_to_the_outer_waters": 0, "hydrogen_bonds_taken_from_them": 5, "ωB97M-V_charge_on_them_e": -0.38, "ωB97M-V_chemical_potential_less_that_with_no_outer_waters_kJ_per_mol": -21.8}, {"hydrogen_bonds_given_to_the_outer_waters": 0, "hydrogen_bonds_taken_from_them": 5, "ωB97M-V_charge_on_them_e": -0.41, "ωB97M-V_chemical_potential_less_that_with_no_outer_waters_kJ_per_mol": -21.7}]}, {"species": "[Zn(C₆H₅O₃)(H₂O)₄]⁺", "spin": "singlet", "coordination_number": 6, "shape": "octahedral", "opposite_each_other": ["H₂O and H₂O", "H₂O and carbonyl O of C₆H₅O₃", "H₂O and phenolic O of C₆H₅O₃"], "bonds_to_the_centre": [{"donor": "phenolic O of C₆H₅O₃", "B3LYP-D4_lengths_Å": [2.029], "ωB97M-V_bond_orders": [0.16]}, {"donor": "carbonyl O of C₆H₅O₃", "B3LYP-D4_lengths_Å": [2.094], "ωB97M-V_bond_orders": [0.12]}, {"donor": "H₂O", "B3LYP-D4_lengths_Å": [2.129, 2.146, 2.195, 2.195], "ωB97M-V_bond_orders": [0.11, 0.1, 0.09, 0.09]}], "ωB97M-V_charges_e": {"Zn": 1.56, "C₆H₅O₃": -0.8, "H₂O, on average": 0.06}, "most_positive_proton": {"on": "O", "ωB97M-V_charge_e": 0.434, "B3LYP-D4_bond_length_Å": 0.971}, "ωB97M-V_levels_eV": {"highest filled": -8.165, "lowest empty": 0.401}, "ωB97M-V_dipole_D": 9.86, "ωB97M-V_SMD_solvation_energy_kJ_per_mol": -311.5, "B3LYP-D4_zero_point_energy_kJ_per_mol": 521.0, "symmetry_number": 1, "searched": {"relaxations by the learned potential": 176, "constitutions ranked by DFT": 25, "forms that DFT began to relax": 9}, "other_forms": [{"form": "[Zn(C₆H₅O₃)(H₂O)₃]⁺", "spin": "singlet", "shape": "trigonal bipyramidal", "donors": {"carbonyl O of C₆H₅O₃": 1, "phenolic O of C₆H₅O₃": 1, "H₂O": 3}, "free_energy_above_it_with_no_outer_waters_kJ_per_mol": {"ωB97M-V": 1.7, "PBE0-D3(BJ)": -1.5, "r²SCAN-D4": 4.9, "LC-ωPBE-D3(BJ)": -4.2}}, {"form": "[Zn(C₆H₅O₃)(H₂O)₂]⁺", "spin": "singlet", "shape": "tetrahedral", "donors": {"carbonyl O of C₆H₅O₃": 1, "phenolic O of C₆H₅O₃": 1, "H₂O": 2}, "free_energy_above_it_with_no_outer_waters_kJ_per_mol": {"ωB97M-V": 19.4, "PBE0-D3(BJ)": 13.5, "r²SCAN-D4": 26.9, "LC-ωPBE-D3(BJ)": 8.3}}], "B3LYP-D4_harmonic_wavenumbers_cm⁻¹": "31i 29 52 57 63 66 86 92 106 118 120 130 138 143 153 174 191 210 232 262 268 322 328 349 389 410 414 420 484 506 511 529 539 543 554 563 585 608 726 765 839 860 932 959 1032 1067 1102 1216 1276 1306 1368 1405 1416 1423 1482 1533 1576 1578 1580 1580 1605 1631 3027 3095 3165 3220 3246 3750 3752 3753 3755 3825 3827 3828 3830", "B3LYP-D4_atoms_Å": "Zn 0.000 0.000 0.000; C -2.138 -2.140 -3.982; C -1.069 -2.594 -3.053; O -0.577 -3.824 -3.359; C 0.386 -4.401 -2.643; C 0.940 -3.794 -1.557; C 0.479 -2.502 -1.168; O 0.943 -1.862 -0.165; C -0.578 -1.888 -1.967; O -1.010 -0.697 -1.616; H -2.484 -1.138 -3.700; H -2.996 -2.833 -3.958; H -1.764 -2.110 -5.019; H 0.663 -5.384 -3.026; H 1.727 -4.294 -0.992; O -1.440 -0.764 1.470; O 1.627 0.964 -1.114; O 1.110 0.583 1.721; O -0.997 1.899 -0.069; H -1.921 -0.070 1.950; H -2.131 -1.294 1.040; H 1.303 1.572 -1.799; H 2.165 0.312 -1.592; H 1.624 1.399 1.610; H 0.584 0.714 2.527; H -1.867 1.855 -0.498; H -1.160 2.307 0.797", "its_clusters_with_outer_waters": [{"hydrogen_bonds_given_to_the_outer_waters": 7, "hydrogen_bonds_taken_from_them": 6, "ωB97M-V_charge_on_them_e": 0.13, "B3LYP-D4_bonds_to_the_centre_Å": {"phenolic O of C₆H₅O₃": [2.105], "carbonyl O of C₆H₅O₃": [2.108], "H₂O": [2.118, 2.154, 2.172, 2.179]}, "ωB97M-V_chemical_potential_less_that_with_no_outer_waters_kJ_per_mol": -19.6}], "the_first_cluster's_B3LYP-D4_atoms_Å": "Zn 0.000 0.000 0.000; C -1.973 -1.369 -4.407; C -1.085 -2.105 -3.467; O -0.679 -3.324 -3.898; C 0.102 -4.110 -3.156; C 0.543 -3.736 -1.922; C 0.162 -2.465 -1.404; O 0.527 -2.025 -0.261; C -0.687 -1.633 -2.232; O -1.073 -0.464 -1.751; H -1.552 -0.379 -4.641; H -2.962 -1.199 -3.949; H -2.104 -1.936 -5.338; H 0.332 -5.055 -3.649; H 1.180 -4.405 -1.343; O -1.669 -0.418 1.325; O 1.754 0.544 -1.174; O 1.217 0.364 1.695; O -0.580 2.072 -0.102; H -1.924 0.454 1.730; H -2.434 -0.654 0.741; H 2.094 1.419 -0.935; H 2.504 -0.087 -1.005; H 1.507 1.306 1.659; H 0.848 0.242 2.610; H -0.969 2.243 -0.996; H -1.282 2.235 0.576; O 3.692 -1.286 -0.668; H 3.621 -1.459 0.302; H 4.604 -0.992 -0.808; O -0.099 2.710 3.825; H 0.123 1.786 4.073; H 0.534 2.931 3.111; O -0.957 -2.136 3.330; H -1.720 -2.570 3.739; H -1.319 -1.585 2.592; O -2.141 2.110 2.103; H -1.495 2.394 2.797; H -3.018 2.495 2.334; O -1.414 2.011 -2.693; H -1.350 1.033 -2.536; H -2.345 2.177 -2.899; O 3.047 -0.909 4.777; H 3.208 -1.219 3.854; H 3.127 -1.701 5.329; O -3.504 -0.881 -0.648; H -2.709 -0.657 -1.194; H -4.102 -0.124 -0.744; O 1.474 3.060 1.454; H 2.200 3.606 1.118; H 0.822 2.974 0.724; O 0.487 0.001 4.283; H -0.078 -0.792 4.133; H 1.367 -0.344 4.570; O 3.157 -1.562 2.058; H 2.549 -0.802 1.905; H 2.532 -2.329 2.087; O -4.601 3.173 2.751; H -5.286 2.494 2.856; H -4.954 3.770 2.072; O 1.141 -3.456 1.967; H 0.430 -3.102 2.545; H 0.924 -3.062 1.088"}], "notes_on_the_results": {"doubts": ["[Zn(C₆H₅O₃)(H₂O)₄]⁺: In a cluster with outer waters: It has an imaginary wavenumber of 137i cm⁻¹, which was counted as real, so it may not be a minimum."]}, "run_times": ["a search by a learned potential (OrbMol-v2, with a cheap continuum), with single points by B3LYP-D4 in C-PCM water in PySCF, 3 runs (3 to 22 atoms): 18 to 226 s each on 8 vCPUs (AMD EPYC).", "relaxation of the likeliest forms by B3LYP-D4 in C-PCM water, in PySCF (19 atoms): 412 s on 8 vCPUs (AMD EPYC).", "a search by a learned potential (OrbMol-v2, with a cheap continuum), with single points and forces by B3LYP-D4 in C-PCM water in PySCF, 2 runs (19 to 30 atoms): 164 to 1,647 s each on 8 vCPUs (AMD EPYC).", "relaxation of the likeliest forms by B3LYP-D4 in C-PCM water, in PySCF, 2 runs (3 to 14 atoms): 17 to 146 s each on 4 vCPUs (AMD EPYC).", "vibrations by B3LYP-D4 in C-PCM water, in PySCF, 2 runs (3 to 14 atoms): 5 to 572 s each on 4 vCPUs (AMD EPYC).", "def2-TZVPD single points in PySCF, in four functionals in SMD water, and in ωB97M-V also in C-PCM and a vacuum, 8 runs (3 to 24 atoms): 11 to 1,276 s each on 4 vCPUs (AMD EPYC, Intel Xeon).", "vibrations by B3LYP-D4 in C-PCM water, in PySCF, 5 runs (16 to 27 atoms): 155 to 1,239 s each on 16 vCPUs (AMD EPYC).", "a search of outer waters by a learned potential (OrbMol-v2, with a cheap continuum), 7 runs (50 to 63 atoms): 774 to 1,583 s each on 32 vCPUs (AMD EPYC).", "relaxation with outer waters by B3LYP-D4 in C-PCM water, in PySCF, 6 runs (50 to 55 atoms): 469 to 1,663 s each on 16 vCPUs (AMD EPYC).", "vibrations with outer waters by B3LYP-D4 in C-PCM water, in PySCF, 16 runs (50 to 63 atoms): 1,047 to 3,036 s each on 32 vCPUs (AMD EPYC, Intel Xeon).", "def2-TZVPD single points in PySCF, in three functionals in SMD water, 6 runs (50 to 55 atoms): 1,024 to 1,604 s each on 16 vCPUs (AMD EPYC, Intel Xeon).", "relaxation of the likeliest forms by B3LYP-D4 in C-PCM water, in PySCF (30 atoms): 1,025 s on 16 vCPUs (AMD EPYC).", "def2-TZVPD single points in PySCF, in four functionals in SMD water, and in ωB97M-V also in C-PCM and a vacuum, 2 runs (27 to 30 atoms): 682 to 963 s each on 8 vCPUs (AMD EPYC).", "relaxation with outer waters by B3LYP-D4 in C-PCM water, in PySCF (63 atoms): 928 s on 32 vCPUs (AMD EPYC).", "def2-TZVPD single points in PySCF, in three functionals in SMD water (63 atoms): 2,004 s on 32 vCPUs (Intel Xeon)."]}